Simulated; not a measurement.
{"formula": "DyCuGe", "space_group": "P6_3mc", "property": "sound speeds, the Debye temperature, and rough estimates of the thermal conductivity", "method": {"name": "Christoffel's equation for sound, starting from the crystal as relaxed in vdW-DF-cx", "program": "VASP 6.6.1", "run_in": "vdW-DF-cx", "by_quantity": ["Debye temperature, longitudinal speed of sound, transverse speed of sound: vdW-DF-cx, from the elastic constants"], "in_general": "The elastic constants, from strained cells in the ground state's own method, give the speeds and the Debye temperature. Cahill's model gives the conductivity of a glass, and Slack's formula a rough one for the crystal, with no scattering calculated and the anharmonicity guessed from Poisson's ratio. In our test on 51 measured crystals, with r²SCAN's elastic constants, Slack's was typically off by a factor of 2.6, either way. The ground state's own program gives the stresses. Our own scripts fit the elastic constants to them, and apply the published formulas.", "caveats": ["Our PAW files hold the 4f electrons of Dy in the core, as those of a trivalent ion, so its 4f moments and levels are left out unless a method treats that shell by name."]}, "structure": {"cell": {"a": 4.219, "c": 7.102}, "sites": [["Dy", "2a", 0, 0, 0], ["Cu", "2b", "1/3", "2/3", 0.2165], ["Ge", "2b", "1/3", "2/3", 0.7745]], "relaxed_in": "vdW-DF-cx", "starting_structure": "a calculated one from the Materials Project"}, "values": {"longitudinal_sound_speed_of_a_polycrystal_in_km/s": 4.5, "shear_sound_speed_of_a_polycrystal_in_km/s": 2.64, "Debye_mean_of_the_sound_speeds_in_km/s": 2.9, "highest_sound_speed_in_any_direction_in_km/s": 4.79, "lowest_sound_speed_in_any_direction_in_km/s": 2.14, "acoustic_impedance_of_a_polycrystal_in_MRayl": 40.8, "Debye_temperature_from_the_elastic_constants_in_K": 328, "least_lattice_thermal_conductivity_at_300_K_by_Cahill's_model_in_W/(m_K)": 0.73, "lattice_thermal_conductivity_at_300_K_by_Slack's_formula_in_W/(m_K)": null}, "notes_on_the_results": {"notes": ["Sound, from the elastic constants by VASP's vdW-DF-cx: in a polycrystal 4.50 km/s lengthwise and 2.64 in shear, from a bulk modulus of 99.7 GPa, a shear modulus of 63.1 GPa and a density of 9.06 g/cm³. Its acoustic impedance is 40.8 MRayl.", "The three waves' speeds in km/s are 4.75, 2.95 and 2.72 along a; 3.55, 2.95 and 2.95 along c. Over all directions they range from 2.14 to 4.79.", "Debye temperature: 328 K, from a mean speed of 2.90 km/s, which is over the single crystal's directions and weights the slowest waves most.", "Cahill's model gives 0.73 W/(m K) at 300 K for the conductivity that its lattice would have as a glass, which is roughly the least that it could have.", "In vdW-DF-cx it is a metal, whose electrons carry and scatter heat, so Slack's estimate is left out."]}, "run_times": {"this_calculation": ["The learned potential PET-OMat, finite-difference Hessian to precondition DFT's relaxation, 4 runs (6 atoms): 11 to 14 s each on 4 vCPUs (Intel Xeon), summing to 50 s.", "VASP, vdW-DF-cx relaxation in a fixed cell for the elastic constants, 4 runs (6 atoms, 2,560 k-points, 3 steps): 6.4 to 27 min each on 16 vCPUs, summing to 65 min.", "Together these used 17 vCPU-hours."]}}